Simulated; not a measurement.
{"formula": "CsLi2(OH)3", "space_group": "P2_1/m", "property": "lattice thermal conductivity", "of": {"temperature_K": 300}, "method": {"name": "the phonons' Boltzmann equation with three-phonon, four-phonon and isotope scattering, and wave-like tunnelling between branches, on forces from r²SCAN", "program": "The DFT code, phono3py 4.13 and FourPhonon 1.3, with our own scripts for the force constants", "known_error": "In our tests near 300 K, some in PBEsol, crystals that were too anharmonic for this method or had imaginary modes came out at 0.3 to 4 times the measured value."}, "notes": ["Wavevectors q are in the reciprocal axes of the conventional cell.", "The remaining notes are on the crystal's structure and ground state.", "The gap in r²SCAN is typically 20 to 30% too narrow, by our tests."], "caution": "Some of these results are doubtful; see the notes after them.", "structure": {"cell": {"a": 6.321, "b": 5.291, "c": 6.354, "beta": 106.16}, "sites": [["Cs", "2e", 0.1563, 0.25, 0.2747], ["Li", "4f", 0.3497, 0.0035, 0.8156], ["O", "2e", 0.1182, 0.25, 0.7881], ["O", "2e", 0.5977, 0.25, 0.9295], ["O", "2e", 0.6838, 0.25, 0.4093], ["H", "2e", -0.0066, 0.25, 0.6592], ["H", "2e", 0.6219, 0.25, 0.5312], ["H", "2e", 0.7307, 0.25, 0.8842]], "relaxed_in": "r²SCAN", "starting_structure": "a calculated one from the Materials Project"}, "values": {"conductivity_W_per_m_K": null}, "ground_state": {"method": "r²SCAN", "program": "dft", "energy_above_hull_meV_per_atom": 0, "magnetic_order": "none"}, "notes_on_the_results": {"notes": ["The conductivity isn't settled, since the calculation gives its phonons a mean width of 27.9% of their frequencies, counting none as over 100%, which is too wide for the method, whose limit is 8%. That width may be the method's error, since the crystal has stiff bonds, with phonons up to 3819 cm⁻¹, and where such bonds swing, as in a molecular ion, this method can overstate four-phonon scattering. Without four-phonon scattering, whose calculated rates are unsure once they are so high, the mean width would be 4.2%. The fitted force constants give no imaginary phonon.", "The solution itself came to 2.00 W/(m K), as a mean over directions. That and the figures below may be far off, and count as no values. In our tests, crystals that were too anharmonic mostly came out at 0.4 to 0.9 times their measured conductivities, but CuI at 4 times. The force constants were fitted to the forces in 78 randomly displaced supercells, with Born charges found by perturbation theory with r²SCAN.", "By direction, the solution came to 2.35 W/(m K) along a, 1.68 along b and 2.23 along c, and its principal values are 1.68, 1.71 and 2.62. The lowest lies along b.", "The heat capacity is 2.43 MJ/(m³ K). In displacements as large as classical thermal motion's, the cubic forces are 27% of the harmonic ones. The strongest bonds set that figure, which says little of a loosely held atom. Over all the modes, most of which carry little heat, the phonons' widths are on average 27.9% of their frequencies, and would be 4.2% without four-phonon scattering. Four-phonon collisions make 53% of the scattering of those that carry the heat.", "Half of the heat is carried by phonons below 39 cm⁻¹, and nine tenths below 204, in a spectrum that reaches 3819 and whose widest gap runs from 862 to 3673. Half is carried by free paths of over 8.7 nm, in modes that hold 0.68% of the heat capacity. Half is carried by phonons that are faster than 2.1 km/s, and half by those that live longer than 4.2 ps. These medians follow whichever modes still carry the heat, so more scattering can raise them.", "By frequency, in steps of 50 cm⁻¹ from zero, the shares of the heat are 64, 10, 7, 5, 8 and 2%, with 3% above 300. By branch, counted from the lowest at each wavevector, the first 6 carry 26, 18, 24, 1, 3 and 2%, and the other 48 together 26%.", "These are the 8 modes with the largest shares of the heat on this mesh of 441 wavevectors, each with its number of equivalent wavevectors, its frequency, speed and lifetime, and their joint share: branch 3 at q = (0, 1/9, 0), ×2, 33 cm⁻¹, 4.3 km/s, 18 ps, 7.2%; branch 1 at q = (0, 0, 1/7), ×2, 16 cm⁻¹, 2.4 km/s, 23 ps, 3.0%; branch 3 at q = (1/7, 0, 0), ×2, 29 cm⁻¹, 3.6 km/s, 8.9 ps, 2.8%; branch 3 at q = (0, 0, 1/7), ×2, 29 cm⁻¹, 3.4 km/s, 10 ps, 2.8%; branch 1 at q = (0, 1/9, 0), ×2, 15 cm⁻¹, 2.1 km/s, 28 ps, 2.6%; branch 3 at q = (1/7, 0, −1/7), ×2, 30 cm⁻¹, 3.2 km/s, 10 ps, 2.5%; branch 3 at q = (0, 1/9, 1/7), ×4, 41 cm⁻¹, 3.6 km/s, 4.9 ps, 2.4%; branch 1 at q = (0, 1/9, 1/7), ×4, 23 cm⁻¹, 2.2 km/s, 11 ps, 2.0%. The modes nearest Γ also stand for the longer waves that the mesh misses, so their shares, and those of the lowest frequencies, depend on the mesh. The four-phonon rates are sampled at random, so the lifetime and share of a mode that is scattered mostly that way can be far off.", "It would be 52% higher without four-phonon scattering, the same with one isotope of each element, and the same by relaxation times. Tunnelling between modes gives 64% of it, or 1.3 W/(m K), which is left out of the shares of the heat above. Our own correction for the longest sound waves, which phono3py's mesh samples poorly, gives 6% of the conductivity. In grains of 100 nm, whose walls scatter every phonon, it is 1.89 W/(m K), or 94% as much. That includes 1.3 W/(m K) of tunnelling, which was calculated again with the walls' scattering added to the modes' widths. Of the heat in those grains, tunnelling aside, half is carried below 43 cm⁻¹ and nine tenths below 217, and the lowest three branches carry 63%. With tunnelling, the conductivity within such a grain is 2.28 W/(m K) along a, 1.52 along b and 2.14 along c. Tunnelling isn't calculated again for the mean values without four-phonon scattering and with one isotope of each element, but is held at 1.3 W/(m K).", "By the fitted force constants, the lowest optical mode at Γ is 56 cm⁻¹, with 89% of its kinetic energy on Cs; and the lowest mode of the waves that double the cell, at q = (1/2, 0, 0), is 42 cm⁻¹, moving the atoms mostly along c, with 90% of its kinetic energy on Cs. A mode can be low because its atoms are heavy, so these shares needn't show which atom is held most loosely.", "At 300 K its phonons are strongly damped. Heat then also shifts their frequencies, which is left out, and can change the value by a third or more. The widths and the four-phonon share may be too high, and the conductivity too low, since the crystal has stiff bonds, with phonons up to 3819 cm⁻¹, and where such bonds swing, as in a molecular ion, this method can overstate four-phonon scattering. Hydrogen's zero-point motion is large, and its effect on the force constants is left out. In our test, r²SCAN gave LiH 1.5 times its measured conductivity, and NaH 3 times a pressed pellet's.", "A separate calculation of its harmonic spectrum, by frozen waves, found no imaginary mode at its own wavevectors.", "The remaining notes are on the crystal's structure and ground state.", "Learned potentials relaxed some other structures of this formula and put them higher, and DFT didn't calculate them, so one may still be lower."]}, "run_times": {"this_property": ["Drawing of randomly displaced supercells: 2 s on 4 vCPUs (AMD EPYC).", "r²SCAN single point, 54 runs: from 5 s (90 atoms, 4 k-points) to 11 s (90 atoms, 9 k-points) on 16 vCPUs (AMD EPYC), summing to 6.9 min.", "r²SCAN single point, 28 runs: from 9 s (54 atoms, 6 k-points) to 16 s (54 atoms, 2×2×2 k-mesh) on 4 vCPUs (AMD EPYC), summing to 5.7 min.", "r²SCAN DFPT permittivity and Born charges with their ground state (18 atoms, 54 k-points, further k-points of its own for the field's response): 12 s on 16 vCPUs (AMD EPYC).", "phono3py and FourPhonon, phonon Boltzmann transport with three-phonon scattering and randomly sampled four-phonon processes, after a fit of force constants to given forces (18 atoms, 441 three-phonon q-points): 5.3 min on 16 vCPUs (AMD EPYC).", "Together these used 3.7 vCPU-hours."]}}